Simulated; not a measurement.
{"material": "Au₃In on InGaAs₂(001)", "family": "metallic compounds on III–V and II–VI semiconductors", "design": {"semiconductor": "InGaAs2", "face": "(001)", "contact": "Au3In"}, "name": "Au₃In on InGaAs₂(001)", "semiconductor": "InGaAs2", "semiconductor_face": "(001)", "contact": "Au3In", "contact_structure": "relaxed from COD 1510500", "contact_space_group": "Pmmn", "spin": "none, so any magnetic order is left out", "terminating_element": null, "segregated_element": null, "method": "Periodic cells of alternating semiconductor and contact, each with two interfaces and its own orientation of the contact, which takes the strain. The learned potential PET-MAD chose each cell's endings and arrangement. Our DFT code then relaxed all but the semiconductor's middle in r²SCAN (PAW, 480 eV). A barrier joins r²SCAN's Fermi level to the bulk's HSE06 band edges through the electrostatic potential in that middle, with spin–orbit coupling in the valence edge. It and the interface energy are means of the cell's two interfaces. The interface energy is against the bulk semiconductor and the strained contact, whose strain energy is the learned potential's, at the chemical potentials given, which are in the middle of any range that is left free, and against the pure element for any added atoms. That with no reservoir has each cell at the potentials that favour it least, of those that the two crystals allow with the difference between the two mixed elements held as given. A relaxation has settled once its forces are under 0.12 eV/Å and the next step promises under 0.03 eV, or once they are under 0.35 eV/Å and two steps have gained under 0.03 eV.", "check_against_measurements": {"summary": "This method failed its comparison with measurements on such contacts. Against 47 published barriers of cleanly laid contacts on III–V crystals, nearly all pure metals and two on an antimony-covered face, it was 0.30 eV off (root mean square), and 0.19 eV too low on average. The difference between two contacts on one crystal was 0.22 eV off, which is worse than the 0.17 eV of predicting none, though the difference between two semiconductors under one metal did beat that. These compounds, the ordered alloys and interface energies are unchecked. So these values are this method's, and aren't known to be a real contact's.", "properties": {}}, "notes": ["with one cell, the barrier is that of the arrangement found, and another search could give a different one", "arsenic's chemical potential is against its layers as r²SCAN relaxed them, which lie much further apart than in grey arsenic", "every interface is clean and at 0 K; the search lets the outer 3 to 4 Å of each crystal mix, which for a reactive metal can take up most or all of the contact, as that may be only 11 Å thick", "the search is short and can miss the lowest arrangement, and the barriers have no image lowering or band bending", "the k-mesh is shifted to leave out the zone's centre, so states at a band's very edge aren't sampled; a negative barrier means that the Fermi level lies in the band, and its size is rough", "VASP supplied the band edges' small steps from the k-mesh to the true extrema, and the spin–orbit shift", "the two mixed elements' chemical potentials differ as the energies of formation of InAs and GaAs do, or as nearly as the contact allows", "InGaAs₂ is an ordered crystal, which stands for the alloy with equal parts"], "caution": "Some of these results are doubtful; see the notes after them.", "electron_barrier_eV": 0.0, "hole_barrier_eV": 0.52, "hse06_band_gap_eV": 0.52, "interface_energy_J_per_m2": 0.31, "interface_energy_with_no_reservoir_J_per_m2": 0.46, "values_are": "means over the cells", "cells_without_a_result": 0, "barrier_standard_error_eV": 0.14, "barrier_standard_error_is": "from the 0.14 eV by which such a contact's cells usually scatter", "chemical_potentials_against_the_elements_eV": {"In": -0.29, "Ga": -0.42, "As": -0.44, "Au": -0.1}, "cells": [{"contact_face": "(001)", "contact_strains_percent": [-2.6, -6.8], "area_angstrom2": 103.5, "formula": "As48Au70Ga24In54", "electron_barrier_eV": 0.0, "hole_barrier_eV": 0.52, "interface_energy_J_per_m2": 0.31, "k_mesh": [4, 2, 1], "largest_force_eV_per_angstrom": 0.036, "relaxation_settled": true, "thickest_mixed_layer_angstrom": 0.0, "contact_atoms": 94, "contact_atoms_over_3.6_angstrom_from_the_semiconductors": 68, "structure_from_the_learned_potential": {"lattice_angstrom": [[4.154, 4.154, 0.0], [-12.462, 12.462, 0.0], [-2.701, 6.556, 43.311]], "species": ["Au", "Au", "Au", "Au", "In", "In", "In", "In", "In", "Au", "In", "In", "In", "Au", "Au", "Au", "Au", "Au", "Au", "Au", "Au", "Au", "Au", "Au", "In", "In", "In", "In", "In", "In", "As", "As", "As", "As", "As", "As", "Ga", "Ga", "Ga", "Ga", "Ga", "Ga", "As", "As", "As", "As", "As", "As", "In", "In", "In", "In", "In", "In", "As", "As", "As", "As", "As", "As", "Ga", "Ga", "Ga", "Ga", "Ga", "Ga", "As", "As", "As", "As", "As", "As", "In", "In", "In", "In", "In", "In", "As", "As", "As", "As", "As", "As", "Ga", "Ga", "Ga", "Ga", "Ga", "Ga", "As", "As", "As", "As", "As", "As", "In", "In", "In", "In", "In", "In", "As", "As", "As", "As", "As", "As", "Ga", "Ga", "Ga", "Ga", "Ga", "Ga", "As", "As", "As", "As", "As", "As", "In", "In", "In", "In", "In", "In", "Au", "Au", "Au", "Au", "Au", "Au", "Au", "Au", "Au", "Au", "In", "In", "In", "In", "Au", "In", "Au", "In", "In", "In", "Au", "Au", "Au", "Au", "Au", "Au", "Au", "Au", "Au", "Au", "Au", "Au", "Au", "Au", "Au", "Au", "Au", "Au", "Au", "Au", "Au", "Au", "In", "In", "In", "In", "In", "In", "In", "In", "Au", "Au", "Au", "Au", "Au", "Au", "Au", "Au", "Au", "Au", "Au", "Au", "Au", "Au", "Au", "Au", "Au", "Au", "Au", "Au"], "cartesian_positions_angstrom": [[-3.576, 7.731, -15.452], [-0.469, 4.553, -15.458], [-6.657, 10.775, -15.36], [-9.856, 13.957, -15.308], [-2.529, 2.561, -15.238], [-11.99, 11.987, -15.152], [-1.511, 9.734, -15.153], [-4.496, 12.746, -15.1], [-1.953, 6.198, -13.814], [-10.287, 10.348, -13.651], [-8.18, 12.419, -13.512], [0.953, 2.998, -13.515], [-4.943, 9.347, -13.504], [0.678, 5.773, -12.815], [-4.609, 6.626, -12.779], [-3.183, 11.252, -12.598], [-7.516, 9.835, -12.609], [-8.908, 15.031, -12.608], [-0.793, 1.124, -12.409], [-10.652, 12.6, -12.108], [-2.534, 8.385, -12.134], [-1.338, 4.0, -12.101], [-5.722, 12.317, -12.015], [-4.016, 4.138, -11.605], [-6.224, 14.541, -10.484], [-2.086, 6.191, -10.443], [-1.977, 10.296, -10.269], [1.973, 6.326, -10.235], [-10.314, 14.438, -10.229], [-6.293, 10.493, -10.194], [-8.221, 14.54, -8.684], [-4.084, 6.255, -8.653], [-4.132, 10.347, -8.703], [-0.002, 2.122, -8.706], [-8.395, 10.403, -8.673], [-0.086, 6.215, -8.649], [-8.321, 8.3, -7.321], [-8.302, 12.473, -7.28], [-4.159, 4.161, -7.291], [-4.149, 8.315, -7.261], [0.027, 0.018, -7.32], [0.004, 4.154, -7.259], [-6.223, 12.455, -5.931], [-10.381, 12.472, -5.931], [-2.069, 8.311, -5.92], [-6.245, 8.308, -5.94], [2.102, 4.156, -5.942], [-2.083, 4.149, -5.926], [-6.231, 10.385, -4.323], [-10.385, 10.385, -4.323], [-2.077, 6.231, -4.323], [-6.231, 6.231, -4.323], [2.077, 2.077, -4.323], [-2.077, 2.077, -4.323], [-4.154, 10.385, -2.726], [-8.308, 10.385, -2.726], [0.0, 6.231, -2.726], [-4.154, 6.231, -2.726], [-8.308, 14.54, -2.726], [0.0, 2.077, -2.726], [-8.308, 8.308, -1.363], [-8.308, 12.462, -1.363], [-4.154, 4.154, -1.363], [-4.154, 8.308, -1.363], [0.0, 0.0, -1.363], [0.0, 4.154, -1.363], [-6.231, 12.462, 0.0], [-10.385, 12.462, 0.0], [-2.077, 8.308, 0.0], [-6.231, 8.308, 0.0], [2.077, 4.154, 0.0], [-2.077, 4.154, 0.0], [-6.231, 10.385, 1.597], [-10.385, 10.385, 1.597], [-2.077, 6.231, 1.597], [-6.231, 6.231, 1.597], [2.077, 2.077, 1.597], [-2.077, 2.077, 1.597], [-4.154, 10.385, 3.195], [-8.308, 10.385, 3.195], [0.0, 6.231, 3.195], [-4.154, 6.231, 3.195], [-8.308, 14.54, 3.195], [0.0, 2.077, 3.195], [-8.308, 8.308, 4.557], [-8.308, 12.462, 4.557], [-4.154, 4.154, 4.557], [-4.154, 8.308, 4.557], [0.0, 0.0, 4.557], [0.0, 4.154, 4.557], [-6.236, 12.478, 5.926], [-10.387, 12.46, 5.933], [-2.078, 8.298, 5.924], [-6.229, 8.303, 5.92], [2.077, 4.146, 5.928], [-2.072, 4.137, 5.93], [-6.235, 10.392, 7.497], [-2.09, 10.378, 7.511], [-2.073, 6.217, 7.514], [-2.071, 2.059, 7.53], [2.072, 2.074, 7.528], [-6.249, 14.547, 7.543], [-4.158, 6.199, 9.098], [-8.298, 10.38, 9.113], [-4.171, 10.41, 9.11], [0.005, 6.21, 9.13], [0.003, 2.059, 9.155], [-8.333, 14.545, 9.158], [-4.166, 8.302, 10.4], [0.015, 8.287, 10.481], [-8.287, 12.44, 10.479], [-0.026, 4.139, 10.499], [-8.31, 8.325, 10.5], [-12.449, 12.462, 10.541], [-2.118, 8.272, 11.784], [-6.191, 8.321, 11.835], [-2.076, 4.092, 11.91], [-6.238, 12.572, 11.884], [-10.343, 12.351, 11.898], [2.043, 4.146, 11.924], [-2.108, 10.35, 13.385], [-10.092, 14.474, 13.396], [-6.251, 10.458, 13.399], [-2.314, 6.225, 13.456], [1.76, 6.168, 13.576], [-10.353, 10.388, 13.762], [-0.238, 7.512, 14.83], [-4.124, 11.011, 15.142], [-8.014, 9.667, 15.254], [-4.359, 6.188, 15.341], [-11.139, 12.871, 15.391], [-8.43, 14.622, 15.529], [-2.647, 8.734, 15.721], [-1.778, 3.48, 15.858], [-6.297, 12.622, 15.857], [2.79, 4.865, 15.882], [-5.54, 8.678, 16.202], [0.936, 2.969, 16.396], [-8.824, 11.948, 16.538], [-1.819, 6.099, 16.635], [-6.74, 10.584, 18.007], [-7.839, 15.826, 18.1], [-3.775, 7.452, 18.129], [1.494, 6.414, 18.262], [-4.676, 12.691, 18.138], [-1.602, 9.601, 18.167], [-9.919, 13.824, 18.267], [-0.536, 4.365, 18.378], [2.06, 3.876, 19.402], [-1.096, 7.029, 19.276], [-4.191, 10.087, 19.194], [-7.301, 13.198, 19.26], [-0.037, 1.744, 19.311], [-3.19, 4.901, 19.356], [-6.292, 8.049, 19.267], [-9.404, 11.115, 19.219], [0.418, 5.408, 21.185], [-2.674, 8.544, 21.06], [-5.766, 11.618, 21.017], [-8.883, 14.717, 21.137], [-1.587, 3.353, 21.137], [-4.704, 6.528, 21.117], [-7.809, 9.622, 21.067], [-10.911, 12.69, 21.121], [3.069, 4.897, 22.096], [-0.066, 8.036, 22.077], [-3.17, 11.149, 22.052], [-6.263, 14.228, 22.035], [0.98, 2.82, 22.327], [-2.136, 5.947, 22.324], [-5.237, 9.081, 22.288], [-8.338, 12.162, 22.289], [1.511, 6.472, 23.954], [-1.588, 9.578, 23.903], [-4.726, 12.688, 23.876], [-7.862, 15.814, 23.904], [-0.572, 4.382, 24.192], [-3.669, 7.481, 24.13], [-6.802, 10.61, 24.134], [-9.938, 13.75, 24.139], [2.034, 3.896, 25.167], [-1.041, 7.01, 25.124], [-4.17, 10.121, 25.041], [-7.308, 13.231, 25.067], [-0.09, 1.778, 25.17], [-3.16, 4.881, 25.192], [-6.288, 7.996, 25.083], [-9.438, 11.116, 25.026], [0.462, 5.431, 26.979], [-2.678, 8.531, 26.884], [-5.803, 11.646, 26.889], [-8.868, 14.731, 26.918], [-1.582, 3.375, 27.029], [-4.723, 6.498, 26.937], [-7.806, 9.62, 26.86], [-10.901, 12.707, 26.895]]}, "structure_relaxed_in_r2scan": {"lattice_angstrom": [[4.154, 4.154, 0.0], [-12.462, 12.462, 0.0], [-2.728, 6.529, 43.457]], "species": ["Au", "Au", "Au", "Au", "In", "In", "In", "In", "In", "Au", "In", "In", "In", "Au", "Au", "Au", "Au", "Au", "Au", "Au", "Au", "Au", "Au", "Au", "In", "In", "In", "In", "In", "In", "As", "As", "As", "As", "As", "As", "Ga", "Ga", "Ga", "Ga", "Ga", "Ga", "As", "As", "As", "As", "As", "As", "In", "In", "In", "In", "In", "In", "As", "As", "As", "As", "As", "As", "Ga", "Ga", "Ga", "Ga", "Ga", "Ga", "As", "As", "As", "As", "As", "As", "In", "In", "In", "In", "In", "In", "As", "As", "As", "As", "As", "As", "Ga", "Ga", "Ga", "Ga", "Ga", "Ga", "As", "As", "As", "As", "As", "As", "In", "In", "In", "In", "In", "In", "As", "As", "As", "As", "As", "As", "Ga", "Ga", "Ga", "Ga", "Ga", "Ga", "As", "As", "As", "As", "As", "As", "In", "In", "In", "In", "In", "In", "Au", "Au", "Au", "Au", "Au", "Au", "Au", "Au", "Au", "Au", "In", "In", "In", "In", "Au", "In", "Au", "In", "In", "In", "Au", "Au", "Au", "Au", "Au", "Au", "Au", "Au", "Au", "Au", "Au", "Au", "Au", "Au", "Au", "Au", "Au", "Au", "Au", "Au", "Au", "Au", "In", "In", "In", "In", "In", "In", "In", "In", "Au", "Au", "Au", "Au", "Au", "Au", "Au", "Au", "Au", "Au", "Au", "Au", "Au", "Au", "Au", "Au", "Au", "Au", "Au", "Au"], "cartesian_positions_angstrom": [[-3.544, 7.81, -15.422], [-0.463, 4.551, -15.439], [-6.618, 10.782, -15.337], [-9.834, 13.979, -15.329], [-2.539, 2.559, -15.387], [-11.94, 11.953, -15.263], [-1.479, 9.805, -15.329], [-4.489, 12.808, -15.186], [-1.966, 6.189, -13.839], [-10.282, 10.349, -13.672], [-8.196, 12.43, -13.458], [1.016, 3.02, -13.47], [-4.978, 9.343, -13.422], [0.668, 5.807, -12.868], [-4.603, 6.603, -12.839], [-3.13, 11.271, -12.685], [-7.521, 9.882, -12.546], [-8.9, 14.989, -12.546], [-0.835, 1.125, -12.569], [-10.762, 12.545, -12.045], [-2.521, 8.361, -12.142], [-1.301, 4.019, -12.098], [-5.626, 12.338, -11.986], [-3.989, 4.152, -11.643], [-6.226, 14.508, -10.434], [-2.095, 6.186, -10.444], [-2.005, 10.252, -10.286], [1.988, 6.358, -10.278], [-10.285, 14.335, -10.164], [-6.309, 10.573, -10.139], [-8.207, 14.524, -8.614], [-4.105, 6.251, -8.659], [-4.132, 10.358, -8.672], [-0.014, 2.099, -8.692], [-8.401, 10.413, -8.611], [-0.072, 6.209, -8.665], [-8.309, 8.297, -7.302], [-8.307, 12.468, -7.232], [-4.163, 4.154, -7.3], [-4.148, 8.311, -7.268], [0.006, 0.019, -7.302], [-0.008, 4.147, -7.277], [-6.216, 12.454, -5.91], [-10.397, 12.473, -5.909], [-2.071, 8.308, -5.918], [-6.236, 8.309, -5.929], [2.082, 4.154, -5.935], [-2.089, 4.15, -5.926], [-6.231, 10.385, -4.323], [-10.385, 10.385, -4.323], [-2.077, 6.231, -4.323], [-6.231, 6.231, -4.323], [2.077, 2.077, -4.323], [-2.077, 2.077, -4.323], [-4.154, 10.385, -2.726], [-8.308, 10.385, -2.726], [0.0, 6.231, -2.726], [-4.154, 6.231, -2.726], [-8.308, 14.54, -2.726], [0.0, 2.077, -2.726], [-8.308, 8.308, -1.363], [-8.308, 12.462, -1.363], [-4.154, 4.154, -1.363], [-4.154, 8.308, -1.363], [0.0, 0.0, -1.363], [0.0, 4.154, -1.363], [-6.231, 12.462, 0.0], [-10.385, 12.462, 0.0], [-2.077, 8.308, 0.0], [-6.231, 8.308, 0.0], [2.077, 4.154, 0.0], [-2.077, 4.154, 0.0], [-6.231, 10.385, 1.597], [-10.385, 10.385, 1.597], [-2.077, 6.231, 1.597], [-6.231, 6.231, 1.597], [2.077, 2.077, 1.597], [-2.077, 2.077, 1.597], [-4.154, 10.385, 3.195], [-8.308, 10.385, 3.195], [0.0, 6.231, 3.195], [-4.154, 6.231, 3.195], [-8.308, 14.54, 3.195], [0.0, 2.077, 3.195], [-8.308, 8.308, 4.557], [-8.308, 12.462, 4.557], [-4.154, 4.154, 4.557], [-4.154, 8.308, 4.557], [0.0, 0.0, 4.557], [0.0, 4.154, 4.557], [-6.236, 12.483, 5.909], [-10.388, 12.464, 5.916], [-2.078, 8.3, 5.908], [-6.228, 8.304, 5.905], [2.076, 4.148, 5.914], [-2.073, 4.137, 5.915], [-6.229, 10.395, 7.476], [-2.083, 10.379, 7.496], [-2.063, 6.218, 7.498], [-2.074, 2.06, 7.518], [2.07, 2.075, 7.515], [-6.252, 14.552, 7.525], [-4.15, 6.195, 9.065], [-8.296, 10.386, 9.069], [-4.167, 10.418, 9.076], [0.005, 6.205, 9.108], [0.0, 2.061, 9.126], [-8.334, 14.553, 9.126], [-4.172, 8.303, 10.357], [0.023, 8.288, 10.453], [-8.296, 12.444, 10.431], [-0.03, 4.134, 10.476], [-8.309, 8.336, 10.459], [-12.47, 12.471, 10.516], [-2.118, 8.283, 11.713], [-6.196, 8.332, 11.767], [-2.079, 4.104, 11.876], [-6.237, 12.584, 11.814], [-10.35, 12.362, 11.828], [2.028, 4.151, 11.881], [-2.043, 10.348, 13.316], [-10.019, 14.467, 13.358], [-6.207, 10.474, 13.332], [-2.316, 6.256, 13.404], [1.707, 6.179, 13.542], [-10.296, 10.398, 13.677], [-0.254, 7.491, 14.854], [-4.059, 11.056, 15.056], [-8.019, 9.752, 15.145], [-4.351, 6.266, 15.277], [-10.962, 12.906, 15.495], [-8.324, 14.682, 15.444], [-2.564, 8.79, 15.726], [-1.806, 3.387, 15.906], [-6.187, 12.646, 15.857], [2.922, 4.847, 15.702], [-5.532, 8.763, 16.111], [0.938, 3.056, 16.317], [-8.69, 11.998, 16.605], [-1.856, 6.03, 16.571], [-6.772, 10.511, 18.022], [-7.875, 15.817, 18.121], [-3.805, 7.462, 17.988], [1.478, 6.458, 18.417], [-4.721, 12.655, 18.264], [-1.625, 9.594, 18.256], [-9.972, 13.804, 18.308], [-0.533, 4.38, 18.362], [2.042, 3.866, 19.367], [-1.172, 7.014, 19.268], [-4.23, 10.053, 19.202], [-7.328, 13.201, 19.258], [-0.058, 1.758, 19.35], [-3.225, 4.936, 19.358], [-6.303, 8.022, 19.269], [-9.422, 11.108, 19.25], [0.39, 5.394, 21.21], [-2.707, 8.552, 21.087], [-5.797, 11.6, 21.062], [-8.904, 14.703, 21.17], [-1.608, 3.386, 21.192], [-4.719, 6.56, 21.16], [-7.815, 9.618, 21.142], [-10.916, 12.68, 21.186], [3.058, 4.906, 22.065], [-0.102, 8.039, 22.052], [-3.196, 11.138, 22.064], [-6.282, 14.204, 22.057], [0.988, 2.815, 22.362], [-2.171, 5.975, 22.366], [-5.246, 9.069, 22.376], [-8.36, 12.155, 22.365], [1.488, 6.462, 23.971], [-1.574, 9.529, 23.982], [-4.722, 12.682, 23.962], [-7.896, 15.849, 23.946], [-0.581, 4.39, 24.206], [-3.652, 7.419, 24.296], [-6.806, 10.61, 24.258], [-9.964, 13.786, 24.272], [2.001, 3.911, 25.27], [-1.011, 6.988, 25.233], [-4.148, 10.096, 25.092], [-7.322, 13.262, 25.113], [-0.138, 1.787, 25.214], [-3.139, 4.835, 25.306], [-6.288, 7.964, 25.129], [-9.472, 11.122, 25.072], [0.461, 5.414, 27.111], [-2.681, 8.518, 27.015], [-5.786, 11.666, 26.951], [-8.855, 14.755, 27.026], [-1.576, 3.318, 27.138], [-4.749, 6.474, 27.052], [-7.834, 9.616, 26.941], [-10.928, 12.728, 26.979]]}}], "notes_on_the_results": {"notes": ["at electron barriers under 0.17 eV the Fermi level is inside r²SCAN's own conduction band, whose electrons may hold the barrier up", "the search could add or remove atoms at the chemical potentials given, as if from a reservoir, and the interface energy includes what that gained; had the two crystals been their only source, with pure elements left over or the alloy's proportions shifted, the same cells would give 0.46 J/m², or less if those elements reacted in turn", "along (001) this ordered alloy is a stack of pure planes, and the search tried only three of each face's four endings, so which parent compound's layer meets the contact, and a surplus of up to a plane, may come from that limit or from only a slight preference", "the calculated gap is 0.2 to 0.4 eV narrower than the measured one"]}, "run_times": ["structure search with the learned potential PET-MAD (196 atoms): 657 s on 16 vCPUs (Intel Xeon).", "r²SCAN relaxation in our DFT code (196 atoms): 374 s on 60 vCPUs (AMD EPYC).", "r²SCAN single point in our DFT code (196 atoms): 558 s on 60 vCPUs (AMD EPYC)."]}